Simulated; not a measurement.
{"formula": "SrSnI4", "space_group": "C2/m", "property": "spin–orbit splittings at the band edges", "method": {"name": "r²SCAN with spin–orbit coupling", "program": "dft", "known_error": "In our tests on 11 semiconductors with no atom heavier than tellurium, r²SCAN's split-off energies were typically 5% under the measured ones (in Carrier and Wei, arXiv:cond-mat/0403409), while its gaps are usually too narrow, and its spin splittings have had only one test against measurement (Sakano et al., arXiv:1205.3005)."}, "notes": ["The bands, and so the gap, were made self-consistent with spin–orbit coupling, with no atom moved.", "The crystal has an inversion, which with time reversal keeps every level twofold, so no band's spins are split.", "Coordinates of k are in the reciprocal axes of the conventional cell.", "The remaining notes are on the crystal's structure and ground state.", "The gap of a halide in r²SCAN+rVV10 is typically 25 to 35% too narrow, by our tests.", "With spin–orbit coupling a gap in r²SCAN+rVV10 is usually too narrow, so it needn't be nearer the real one than the gap without."], "structure": {"cell": {"a": 16.067, "b": 4.606, "c": 8.037, "beta": 119.8}, "sites": [["Sr", "2a", 0, 0, 0], ["Sn", "2d", 0, 0.5, 0.5], ["I", "4i", 0.1304, 0, 0.7898], ["I", "4i", 0.3692, 0, 0.6946]], "relaxed_in": "r²SCAN+rVV10", "starting_structure": "a calculated one, made by putting other elements into a structure from the Materials Project or the Crystallography Open Database and relaxing it with the learned potential PET-OMat"}, "values": {"r²SCAN_gap_without_the_coupling_eV": 2.49, "r²SCAN_gap_with_the_coupling_eV": 2.34, "valence_top_at": "zone-boundary point k = (0, 0, 0.5)", "conduction_bottom_at": "zone-boundary point k = (1, 0, 0)", "valence_spin_splitting_meV": 0, "valence_spin_splitting_coefficient_α_eV_Å": 0, "conduction_spin_splitting_meV": 0, "conduction_spin_splitting_coefficient_α_eV_Å": 0}, "ground_state": {"method": "r²SCAN+rVV10", "program": "dft", "energy_above_hull_meV_per_atom": 10, "magnetic_order": "none"}, "notes_on_the_results": {"notes": ["Without the coupling, neither edge is a threefold level that lies clear of the other bands, so no split-off energy is given."]}, "run_times": {"this_property": ["r²SCAN single point, 2 runs (6 atoms): 8 s (45 k-points) and 16 s (144 k-points) on 4 vCPUs (Intel Xeon).", "r²SCAN single point with band energies, 3 runs (6 atoms, 45 k-points): from 9 s (bands at 10 k-points) to 16 s (bands at 101 k-points) on 4 vCPUs (Intel Xeon), summing to 40 s.", "r²SCAN+SOC single point with band energies (6 atoms, 45 k-points, with a search for the band edges over many further k-points): 15 s on 16 vCPUs (Intel Xeon).", "Together these used 8.3 vCPU-minutes."]}}